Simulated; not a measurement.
{"formula": "PtPb2", "space_group": "I4/mcm", "property": "electric field gradients and quadrupole couplings", "method": {"name": "r²SCAN", "program": "dft", "known_error": "These runs use's own PAW data, which differ from the ground state's."}, "notes": ["The gradients are for atoms at rest. Vzz is the tensor's principal value of largest size.", "Spin–orbit coupling is left out, which can move the gradients at and beside Pt and Pb. In our tests it moved some heavy elements' by next to nothing, and Bi's in Bi₂Se₃ by over half.", "We haven't compared a gradient at Pt and Pb with measurement, so the known error doesn't cover it.", "The remaining notes are on the crystal's structure and ground state.", "A real form can lie above another if it is made at high pressure or temperature. DFT can also misrank two forms, as r²SCAN puts rutile above anatase, and hcp Co above bcc."], "caution": "Some of these results are doubtful; see the notes after them.", "structure": {"cell": {"a": 7.018, "c": 5.807}, "sites": [["Pt", "4a", 0, 0, 0.25], ["Pb", "8h", 0.1611, 0.6611, 0]], "relaxed_in": "r²SCAN", "starting_structure": "a calculated one from the Materials Project"}, "values": {"sites": {"Pt": {"Vzz_1e21_V_per_m2": -13.5, "asymmetry": 0.0, "Vzz_axis": "along c (towards a neighbouring Pt)"}, "Pb": {"Vzz_1e21_V_per_m2": 7.99, "asymmetry": 0.49}}}, "ground_state": {"method": "r²SCAN", "program": "dft", "energy_above_hull_meV_per_atom": 61, "magnetic_order": "none"}, "notes_on_the_results": {"notes": ["By Löwdin's projections in the DFT code, Pt's d orbitals hold 9.11 electrons, and dxy + dx²−y² − (dxz + dyz)/2 − dz² is +0.01, with z along the axis of Vzz. These counts move charge from anions to cations, so they compare only between sites with like neighbours, and to about 0.03 electron. A positive imbalance makes Vzz more positive, but uneven p orbitals, which aren't counted, often outweigh it.", "The gradient at Pt is what is left of large parts that cancel.", "At Pb, a coarser mesh of k-points may change the gradient by up to a quarter, or by 0.04 × 10²¹ V/m² where it is small.", "The remaining notes are on the crystal's structure and ground state.", "Another structure of this formula, one built by analogy with a form of PtSn₂, in space group Fm-3m, lies 53 meV per atom below the crystal."]}, "run_times": {"this_property": ["r²SCAN single point with electric field gradients (6 atoms, 14×14×14 k-mesh): 19 s on 4 vCPUs (Intel Xeon).", "r²SCAN single point with electric field gradients on a coarser k-mesh as a check (6 atoms, 11×11×11 k-mesh): 19 s on 4 vCPUs (Intel Xeon).", "r²SCAN single point (6 atoms, 9×9×9 k-mesh): 15 s on 4 vCPUs (AMD EPYC).", "Together these used 3.5 vCPU-minutes."]}}